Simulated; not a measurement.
{"formula": "MgHgTe2", "space_group": "R3m", "property": "piezoelectric response", "method": {"name": "r²SCAN+rVV10, from the Berry phases and stresses of strained cells, the Born charges and the vibrations at Γ, at 0 K, with the response to a field in r²SCAN", "program": "dft", "known_error": "In our tests of r²SCAN on three crystals like wurtzite, d₃₃ was 2 to 20% from the measured one, and a soft crystal's coefficients, or those whose electrons' and atoms' parts largely cancel, can be much further off."}, "notes": ["The coefficients are the independent ones of one domain, in Voigt's notation, with x along a and y in the plane of a and b. e is for a held strain, and d for a free crystal.", "The remaining notes are on the crystal's structure and ground state.", "The ground state's two gaps alone don't show whether spin–orbit coupling has inverted the bands.", "Without spin–orbit coupling, a narrow gap in r²SCAN+rVV10 of a compound of Sb, Te, Hg or Tl can be too wide as well as too narrow.", "With spin–orbit coupling a gap in r²SCAN+rVV10 is usually too narrow, unless the bands are inverted, so it needn't be nearer the real one than the gap without."], "caution": "Some of these results are doubtful; see the notes after them.", "values": {"largest_longitudinal_e_C_per_m2": 0.2, "largest_longitudinal_d_pC_per_N": 5.5, "largest_shear_d_pC_per_N": 8.6, "size_of_hydrostatic_d_pC_per_N": 0.5, "largest_longitudinal_g_mV_m_per_N": 53.3, "largest_thickness_coupling_k2_percent": 0.7, "largest_shear_thickness_coupling_k2_percent": 1.1, "largest_clamped_film_e31f_C_per_m2": 0.18, "largest_harvesting_figure_GPa": 0.3, "e_C_per_m2": {"e15": 0.01, "e22": 0.11, "e31": 0.09, "e33": -0.2}, "d_pC_per_N": {"d15": -2.6, "d22": 4.1, "d31": 2.5, "d33": -5.5}, "elastic_constants_GPa": {"C11": 63.6, "C12": 33.1, "C13": 27.6, "C33": 62.4, "C44": 11.1, "C14": -5.3}}, "structure": {"cell": {"a": 4.598, "c": 22.305}, "sites": [["Mg", "3a", 0, 0, 0], ["Hg", "3a", 0, 0, 0.4982], ["Te", "3a", 0, 0, 0.371], ["Te", "3a", 0, 0, 0.8747]], "relaxed_in": "r²SCAN+rVV10", "starting_structure": "a calculated one from the Alexandria database"}, "ground_state": {"method": "r²SCAN+rVV10", "program": "dft", "energy_above_hull_meV_per_atom": 11, "magnetic_order": "none"}, "notes_on_the_results": {"notes": ["The longitudinal e is largest in size along c, at −0.20 C/m². Of that, +0.68 comes from the electrons with the atoms held, and −0.88 from the atoms' shifts.", "A plate's most nearly longitudinal thickness vibration has a coupling k² of up to 0.7%, with the plate's normal along c. Along it, the static permittivity with the cell held is 11.4, and the stiffness against stretching is 62 GPa. A shear thickness vibration's k² is up to 1.1%, with the normal along (x, y, z) = (0.00, 0.62, 0.78). Its motion is along (x, y, z) = (0.00, 0.76, −0.66), with an e of 0.15 C/m² in size and a stiffness at zero field of 18.4 GPa. The static permittivity along that normal is 12.5.", "In a film that its substrate holds in the plane, the transverse coefficient e₃₁,f, which is the charge on its faces for a stretch in the plane, is up to 0.18 C/m² in size, with the film's normal along (x, y, z) = (0.00, −0.84, 0.54). With that normal, e₃₁,f is +0.18 C/m² for a stretch along (x, y, z) = (1.00, 0.00, 0.00), against −0.07 for one across that. Of the +0.18, −0.63 comes from the electrons with the atoms held, and +0.81 from the atoms' shifts. The harvesting figure e₃₁,f²/ε is up to 0.3 GPa, with the normal along c, where the film's relative permittivity is 11.5.", "In size, the largest longitudinal d is 5.5 pC/N, along c. The largest voltage coefficient g of a plate with electrodes on its faces, which is d over the free crystal's permittivity, both along its normal, is 53.3 mV m/N, along c. The largest shear coefficient of any cut is 8.6 pC/N in size, with the field along a, and the shear in a plane that contains the field. The hydrostatic coefficient, which is the polarisation that an equal pressure on all sides gives, is 0.5 pC/N in size. For a field along the polar axis, in whichever sense gives the larger result, the least of the three principal strain coefficients is −2.5 pC/N.", "The electrons' and the atoms' parts largely cancel, so e and the figures that follow from it are rough.", "Spin–orbit coupling may invert the bands, and these values, which leave it out, could then be far off."]}, "run_times": {"this_property": ["r²SCAN+rVV10 finite-difference Γ-point phonons with their ground state (4 atoms, 256 k-points): 15 s on 16 vCPUs (AMD EPYC).", "r²SCAN DFPT permittivity and Born charges with their ground state (4 atoms, 256 k-points, 256-point k-mesh for the density and further k-points of its own for the field's response): 35 s on 16 vCPUs (AMD EPYC).", "r²SCAN+rVV10 single point with Berry-phase polarisation (4 atoms, 10×10×10 k-mesh): 45 s on 4 vCPUs (AMD EPYC).", "r²SCAN+rVV10 single point with Berry-phase polarisation, 4 runs (4 atoms, 10×10×10 k-mesh): 27 to 51 s each on 16 vCPUs, summing to 2.4 min.", "Together these used 55 vCPU-minutes."]}}